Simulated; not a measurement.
{"formula": "Ag2CuMnCl6", "space_group": "R3", "property": "band gap", "method": {"name": "HSE06, without phonons or spin–orbit coupling", "program": "The DFT code, with its own PAW data", "known_error": "In our tests on 44 magnetic insulators of 3d metals, HSE06 missed the measured gap, mostly an edge of absorption, by 0.7 eV on average, and was usually too wide."}, "notes": ["HSE06 can hold up moments and open a false gap in a compound that is really a metal, as many with one d electron or a mixed valence are.", "The remaining notes are on the crystal's structure and ground state.", "r²SCAN binds monovalent Cu in halides too weakly against divalent Cu and the metal, by 0.3 to 0.5 eV for each Cu atom in our tests against measurement. So it makes the real CuCl, CuBr and CuI unstable, and halides with less Cu too stable.", "r²SCAN+U+rVV10 can choose the wrong magnetic order, or give one to a crystal that really has none."], "caution": "The crystal's structure or ground state is in some doubt; see the notes after the results.", "values": {"band_gap_eV": 0.32, "gap_type": null, "least_direct_gap_eV": null, "sizes_of_the_largest_moments_within_atomic_spheres_μB": {"Mn": 4.54, "Cu": 0.58}}, "structure": {"cell": {"a": 6.611, "c": 17.307}, "sites": [["Ag", "3a", 0, 0, 0], ["Ag", "3a", 0, 0, 0.4385], ["Cu", "3a", 0, 0, 0.1747], ["Mn", "3a", 0, 0, 0.7535], ["Cl", "9b", 0.0151, 0.6501, 0.5106], ["Cl", "9b", 0.0437, 0.3371, 0.3432]], "relaxed_in": "r²SCAN+U+rVV10 (U = 1.7 eV on Mn)", "starting_structure": "a calculated one from the Alexandria database"}, "ground_state": {"method": "r²SCAN+U+rVV10", "program": "dft", "energy_above_hull_meV_per_atom": 72, "band_gap_eV": 0.0, "magnetic_order": "ferrimagnetic"}, "notes_on_the_results": {"notes": ["By itself the majority spin has a gap of 0.32 eV, and the minority spin one of 4.05.", "The band edges were sought over the whole zone, but the least direct gap wasn't.", "HSE06's state is the lowest that the DFT code found in a search among other orbitals, spin states and valences, in the ground state's cell and magnetic order.", "It lies 23 meV per atom below the state that HSE06 reaches without a search, which has no gap.", "Its electrons have less symmetry than the structure, which wasn't relaxed in that state.", "A distortion would probably widen the gap.", "The search can miss a lower state, and doesn't try orders of the charges or orbitals that need a larger cell.", "The gap is from a k-mesh of 64 points, and changes by under 1% on one of 216.", "The remaining notes are on the crystal's structure and ground state.", "The Mn ions lie on a symmetry axis and, by a rough count from the net moment, may have their d level partly filled. Uniform strains that split it led to no clearly lower state, but no run started from a Jahn–Teller distortion that alternates from ion to ion. So r²SCAN+U+rVV10 could have missed a gap that needs such a distortion, or an order of the orbitals or charges.", "The crystal comes out as a metal with its U, which suits insulators: a U favours moments, and an order of charges or orbitals that would open a gap can be missed."]}, "run_times": {"this_property": ["HSE06 single point (10 atoms, 4×4×4 k-mesh, spin-polarised): 41 s on 16 vCPUs (Intel Xeon).", "HSE06 search for a lower state of the electrons (10 atoms, 4×4×4 k-mesh, spin-polarised): 9.9 min on 16 vCPUs (Intel Xeon).", "HSE06 single point with a search for the band edges (10 atoms, 4×4×4 k-mesh, spin-polarised): 72 s on 16 vCPUs (Intel Xeon).", "HSE06 single point with a search for the band edges, on a denser k-mesh (10 atoms, 6×6×6 k-mesh, spin-polarised): 3.0 min on 16 vCPUs (Intel Xeon).", "Together these used 4.0 vCPU-hours."]}}